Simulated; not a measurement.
{"formula": "Na2In2Te3Se", "space_group": "C2", "property": "effective masses", "method": {"name": "r²SCAN+rVV10 without spin–orbit coupling or phonons, as the bare bands' conductivity masses, averaged over each edge's carriers at 300 K", "program": "The DFT code and BoltzTraP2 26.3.1", "known_error": "In our tests against HSE06 with spin–orbit coupling, r²SCAN's mean masses were 8% off for the electrons of 12 semiconductors and 13% off for the holes of nine, which were mostly too light."}, "notes": ["A carrier's mass is the harmonic mean over directions.", "The distance to the next band is the least at one k-point, among the states within 0.1 eV of the edge.", "Spin–orbit coupling on its heavy atoms can change the masses markedly.", "The remaining notes are on the crystal's structure and ground state.", "The gap in r²SCAN+rVV10 is typically 20 to 30% too narrow, by our tests.", "With spin–orbit coupling a gap in r²SCAN+rVV10 is usually too narrow, so it needn't be nearer the real one than the gap without."], "values": {"electron_mass_mₑ": 0.24, "electron_masses_by_direction_mₑ": {"at 7° from [10−1]": 0.22, "along b": 0.25, "at 27° from the normal to the ab plane": 0.26}, "electron_density_of_states_mass_mₑ": 0.23, "effective_density_of_conduction_states_at_300_K_per_cm3": 2.7e+18, "conduction_bottom_at": "Γ", "distance_to_the_next_conduction_band_eV": 0.96, "hole_mass_mₑ": 0.66, "hole_masses_by_direction_mₑ": {"at 6° from a": 0.34, "along b": 1.2, "at 6° from the normal to the ab plane": 1.3}, "hole_density_of_states_mass_mₑ": 0.72, "effective_density_of_valence_states_at_300_K_per_cm3": 1.5e+19, "valence_top_at": "Γ", "distance_to_the_next_valence_band_eV": 0.34}, "structure": {"cell": {"a": 12.812, "b": 7.23, "c": 7.106, "beta": 121.77}, "sites": [["Na", "4c", 0.1077, 0, 0.8446], ["In", "4c", 0.1226, 0.4741, 0.3801], ["Te", "2a", 0, 0.6924, 0], ["Te", "4c", 0.249, 0.7262, 0.7238], ["Se", "2b", 0, 0.2714, 0.5]], "relaxed_in": "r²SCAN+rVV10", "starting_structure": "a calculated one from the Open Quantum Materials Database"}, "ground_state": {"method": "r²SCAN+rVV10", "program": "dft", "energy_above_hull_meV_per_atom": 29, "magnetic_order": "none"}, "run_times": {"this_property": ["r²SCAN+rVV10 single point with band energies, 6 runs (8 atoms, 48 k-points): from 8 s (bands at 58 k-points) to 21 s (bands at 263 k-points) on 16 vCPUs, summing to 80 s.", "BoltzTraP2, band interpolation and Boltzmann transport (8 atoms, 4 bands, 678 irreducible k-points): 32 s on 4 vCPUs (AMD EPYC).", "Together these used 23 vCPU-minutes."]}}